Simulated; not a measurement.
{"formula": "BaCdPF", "space_group": "P4/nmm", "property": "band gap under pressure", "method": {"name": "r²SCAN, from cells of slightly less and more volume with the shape and atoms relaxed, at 0 K", "program": "dft", "known_error": "In our tests of r²SCAN on nine mostly stiff crystals without moments, the gap's dE/d ln V was on average 1.0 eV from the measured one and its dE/dP 7 meV per GPa, though a soft crystal's error per GPa can be many times that."}, "notes": ["The remaining notes are on the crystal's structure and ground state.", "The gap in r²SCAN is typically 20 to 30% too narrow, by our tests."], "caution": "Some of these results are doubtful; see the notes after them.", "structure": {"origin_choice": 2, "cell": {"a": 4.347, "c": 9.529}, "sites": [["Ba", "2c", 0.25, 0.25, 0.3419], ["Cd", "2a", 0.75, 0.25, 0], ["P", "2c", 0.25, 0.25, 0.831], ["F", "2b", 0.75, 0.25, 0.5]], "relaxed_in": "r²SCAN", "starting_structure": "a calculated one from the Materials Project"}, "values": {"gap_slope_with_pressure_meV_per_GPa": -3.4, "gap_slope_with_log_volume_eV": 0.18, "least_direct_gap_slope_with_log_volume_eV": 0.18, "hydrostatic_bulk_modulus_GPa": 52.1}, "ground_state": {"method": "r²SCAN", "program": "dft", "energy_above_hull_meV_per_atom": 0, "band_gap_eV": 1.46, "magnetic_order": "none"}, "notes_on_the_results": {"notes": ["With 2% less and more volume (steps of 0.02 in ln V), and the shape and atoms relaxed, the pressure changes by +1.09 and −0.99 GPa, which is a bulk modulus of 52.1 GPa. Each 1% of volume changes a by 0.26% and c by 0.47%.", "The r²SCAN gap changes by −5 meV when squeezed and by +2 meV when stretched, so dE/d ln V is 0.18 eV and dE/dP is −3.4 meV per GPa. The two sides differ, so that slope is rough.", "The gap stays direct, so the least direct gap has nearly the same slope.", "A slope of under 1 eV in the volume is within the method's error, so even its sign is unsure."]}, "run_times": {"this_property": ["r²SCAN relaxation in a fixed cell, 5 runs (8 atoms, 216 k-points): from 12 s (1 step) to 20 s (3 steps) on 4 vCPUs (AMD EPYC), summing to 82 s.", "r²SCAN single point with band energies, 3 runs (8 atoms, 64 k-points, bands at 30 k-points): 8 to 11 s each on 4 vCPUs (AMD EPYC), summing to 28 s.", "Together these used 7.3 vCPU-minutes."]}}